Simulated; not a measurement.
{"formula": "CsBF4", "space_group": "Pnma", "property": "phonon spectrum", "method": {"name": "harmonic phonons by finite displacements in r²SCAN", "program": "The DFT code for the forces and phonopy 4.13 for the interpolation, with our own scripts for the force constants and sums", "known_error": "In our tests of r²SCAN on insulators without moments, the highest optical frequency at Γ, without any longitudinal shift, was typically 1.3% from the measured one (91 crystals) and the entropy at 298 K 1.2% (62), with nine in ten within about 6 and 4%, but one soft polar mode was 30% too low."}, "notes": ["The force constants are from frozen waves at 8 distinct wavevectors, on a superlattice that is at least 11 Å across.", "The LO–TO splitting is from Born charges and ε∞ found by perturbation theory with r²SCAN.", "The optical frequencies at Γ are without the shift of the longitudinal modes.", "The sums over the modes are given whether or not the crystal survives to each temperature, and leave out anharmonicity and thermal expansion.", "An instability between the calculated wavevectors could be missed, as could a weak one to a uniform strain.", "The Debye temperature is that of a Debye spectrum with the same mean frequency, and can lie far from the usual one, which rests on the sound waves.", "The dispersion's lines are in the reciprocal axes of the conventional cell, and run from Γ up to the wave that doubles the primitive cell. A point with * is interpolated, which is least sure for the lowest branches, and can make a real mode imaginary. At ζ = 0 the longitudinal modes have their shift for that direction.", "Wavevectors q are in the reciprocal axes of the conventional cell.", "The remaining notes are on the crystal's structure and ground state.", "The gap of a halide in r²SCAN is typically 25 to 35% too narrow, by our tests."], "caution": "Some of these results are doubtful; see the notes after them.", "values": {"has_imaginary_modes": null, "highest_frequency_cm-1": 1154, "optical_frequencies_at_gamma_cm-1": [19, 40, 41, 42, 44, 45, 50, 51, 54, 57, 57, 58, 61, 72, 75, 75, 81, 84, 85, 86, 89, 89, 89, 92, 93, 97, 99, 99, 101, 110, 111, 113, 117, 349, 349, 349, 354, 355, 355, 357, 357, 513, 514, 514, 515, 516, 517, 518, 518, 523, 523, 523, 526, 765, 765, 765, 766, 1018, 1018, 1033, 1034, 1041, 1047, 1052, 1074, 1078, 1085, 1091, 1150], "highest_longitudinal_frequency_at_gamma_cm-1": 1154, "frequencies_at_zone_boundary_cm-1": {"q = (1/2, 0, 0)": [22, 22, 26, 26, 40, 40, 45, 45, 48, 48, 53, 53, 55, 55, 62, 62, 66, 66, 75, 75, 84, 84, 86, 86, 89, 89, 93, 93, 97, 97, 101, 101, 110, 110, 133, 133, 349, 349, 352, 352, 355, 355, 357, 357, 514, 514, 514, 514, 517, 517, 518, 518, 524, 524, 525, 525, 765, 765, 766, 766, 1018, 1018, 1034, 1034, 1048, 1048, 1066, 1066, 1083, 1083, 1151, 1151], "q = (0, 0, 1/2)": [23, 23, 23, 23, 43, 43, 44, 44, 53, 53, 58, 58, 60, 60, 64, 64, 70, 70, 70, 70, 85, 85, 87, 87, 92, 92, 98, 98, 99, 99, 102, 102, 108, 108, 117, 117, 348, 348, 352, 352, 354, 354, 358, 358, 513, 513, 514, 514, 518, 518, 518, 518, 523, 523, 525, 525, 765, 765, 766, 766, 1023, 1023, 1029, 1029, 1051, 1051, 1072, 1072, 1099, 1099, 1124, 1124], "q = (1/2, 0, 1/2)": [31, 31, 36, 36, 36, 36, 38, 38, 46, 46, 60, 60, 61, 61, 67, 67, 70, 70, 74, 74, 86, 86, 87, 87, 88, 88, 93, 93, 97, 97, 102, 102, 110, 110, 120, 120, 350, 350, 350, 350, 354, 354, 358, 358, 513, 513, 514, 514, 518, 518, 518, 518, 523, 523, 525, 525, 765, 765, 766, 766, 1023, 1023, 1029, 1029, 1063, 1063, 1066, 1066, 1083, 1083, 1134, 1134], "q = (0, 1/2, 0)": [32, 32, 33, 33, 36, 36, 42, 42, 53, 53, 53, 53, 55, 55, 62, 62, 68, 68, 77, 77, 80, 80, 88, 88, 93, 93, 101, 101, 103, 103, 105, 105, 106, 106, 111, 111, 349, 349, 350, 350, 355, 355, 361, 361, 513, 513, 515, 515, 518, 518, 518, 518, 522, 522, 523, 523, 765, 765, 765, 765, 1041, 1041, 1042, 1042, 1060, 1060, 1070, 1070, 1083, 1083, 1100, 1100], "q = (1/2, 1/2, 0)": [36, 36, 36, 36, 39, 39, 39, 39, 50, 50, 50, 50, 61, 61, 61, 61, 71, 71, 71, 71, 85, 85, 85, 85, 98, 98, 98, 98, 104, 104, 104, 104, 108, 108, 108, 108, 349, 349, 349, 349, 358, 358, 358, 358, 514, 514, 514, 514, 518, 518, 518, 518, 523, 523, 523, 523, 765, 765, 765, 765, 1048, 1048, 1048, 1048, 1059, 1059, 1059, 1059, 1091, 1091, 1091, 1091], "q = (0, 1/2, 1/2)": [37, 37, 37, 37, 41, 41, 45, 45, 48, 48, 51, 51, 57, 57, 64, 64, 68, 68, 75, 75, 82, 82, 89, 89, 94, 94, 101, 101, 102, 102, 103, 103, 107, 107, 110, 110, 348, 348, 349, 349, 355, 355, 362, 362, 513, 513, 514, 514, 518, 518, 519, 519, 522, 522, 524, 524, 765, 765, 765, 765, 1031, 1031, 1033, 1033, 1053, 1053, 1081, 1081, 1092, 1092, 1108, 1108], "q = (1/2, 1/2, 1/2)": [40, 40, 40, 40, 42, 42, 42, 42, 53, 53, 53, 53, 61, 61, 61, 61, 68, 68, 68, 68, 85, 85, 85, 85, 97, 97, 97, 97, 104, 104, 104, 104, 108, 108, 108, 108, 349, 349, 349, 349, 358, 358, 358, 358, 514, 514, 514, 514, 518, 518, 518, 518, 523, 523, 523, 523, 765, 765, 765, 765, 1032, 1032, 1032, 1032, 1072, 1072, 1072, 1072, 1095, 1095, 1095, 1095]}, "dispersion_cm-1": {"(ζ, 0, 0)": {"ζ = 0": [0, 0, 0, 19, 40, 41, 42, 44, 45, 51, 54, 57, 57, 58, 59, 61, 72, 75, 75, 82, 84, 85, 86, 89, 89, 89, 92, 93, 97, 99, 99, 101, 110, 111, 117, 142, 349, 349, 349, 354, 355, 355, 357, 357, 513, 514, 514, 515, 516, 517, 518, 518, 523, 523, 525, 526, 765, 765, 765, 766, 1018, 1018, 1033, 1035, 1047, 1050, 1052, 1074, 1078, 1091, 1150, 1151], "ζ = 1/4*": [12, 14, 22, 27, 36, 39, 42, 44, 47, 51, 54, 56, 57, 58, 59, 61, 68, 75, 75, 77, 82, 85, 86, 87, 88, 90, 93, 94, 95, 99, 100, 101, 110, 111, 124, 140, 349, 349, 350, 354, 354, 355, 357, 357, 513, 514, 514, 515, 516, 517, 518, 518, 523, 523, 525, 525, 765, 765, 765, 766, 1018, 1018, 1033, 1034, 1048, 1050, 1056, 1075, 1077, 1089, 1150, 1151], "ζ = 1/2": [22, 22, 26, 26, 40, 40, 45, 45, 48, 48, 53, 53, 55, 55, 62, 62, 66, 66, 75, 75, 84, 84, 86, 86, 89, 89, 93, 93, 97, 97, 101, 101, 110, 110, 133, 133, 349, 349, 352, 352, 355, 355, 357, 357, 514, 514, 514, 514, 517, 517, 518, 518, 524, 524, 525, 525, 765, 765, 766, 766, 1018, 1018, 1034, 1034, 1048, 1048, 1066, 1066, 1083, 1083, 1151, 1151]}, "(0, ζ, 0)": {"ζ = 0": [0, 0, 0, 19, 40, 41, 42, 44, 45, 50, 51, 57, 57, 58, 61, 68, 72, 75, 75, 81, 84, 85, 86, 89, 89, 89, 92, 93, 97, 99, 101, 110, 111, 113, 117, 124, 349, 349, 349, 354, 355, 355, 357, 357, 513, 514, 515, 516, 516, 517, 518, 518, 523, 523, 523, 526, 765, 765, 765, 766, 1018, 1033, 1035, 1041, 1047, 1052, 1074, 1078, 1085, 1091, 1095, 1150], "ζ = 1/4*": [17, 23, 23, 36, 37, 41, 43, 44, 45, 52, 53, 56, 57, 57, 60, 62, 72, 72, 75, 75, 80, 83, 88, 88, 89, 94, 98, 99, 99, 100, 101, 110, 110, 110, 113, 118, 349, 349, 349, 353, 355, 356, 358, 359, 513, 513, 515, 515, 517, 518, 518, 518, 523, 523, 523, 524, 765, 765, 765, 765, 1030, 1036, 1038, 1050, 1050, 1053, 1071, 1075, 1083, 1087, 1093, 1131], "ζ = 1/2": [32, 32, 33, 33, 36, 36, 42, 42, 53, 53, 53, 53, 55, 55, 62, 62, 68, 68, 77, 77, 80, 80, 88, 88, 93, 93, 101, 101, 103, 103, 105, 105, 106, 106, 111, 111, 349, 349, 350, 350, 355, 355, 361, 361, 513, 513, 515, 515, 518, 518, 518, 518, 522, 522, 523, 523, 765, 765, 765, 765, 1041, 1041, 1042, 1042, 1060, 1060, 1070, 1070, 1083, 1083, 1100, 1100]}, "(0, 0, ζ)": {"ζ = 0": [0, 0, 0, 19, 40, 41, 42, 44, 45, 50, 51, 54, 57, 57, 58, 61, 73, 75, 75, 81, 84, 85, 86, 89, 89, 92, 93, 97, 99, 99, 101, 110, 111, 113, 115, 125, 349, 349, 349, 354, 355, 355, 357, 357, 514, 514, 514, 515, 516, 517, 518, 518, 523, 523, 524, 526, 765, 765, 765, 766, 1018, 1018, 1033, 1035, 1041, 1052, 1074, 1078, 1085, 1091, 1115, 1154], "ζ = 1/4*": [11, 13, 22, 31, 33, 42, 44, 45, 47, 50, 54, 56, 57, 58, 61, 68, 69, 73, 73, 78, 84, 86, 86, 88, 89, 92, 93, 96, 99, 101, 102, 108, 110, 112, 113, 123, 349, 349, 350, 354, 354, 355, 357, 358, 513, 514, 514, 514, 517, 518, 518, 518, 522, 523, 524, 525, 765, 765, 766, 766, 1020, 1020, 1031, 1032, 1045, 1052, 1073, 1075, 1088, 1104, 1110, 1145], "ζ = 1/2": [23, 23, 23, 23, 43, 43, 44, 44, 53, 53, 58, 58, 60, 60, 64, 64, 70, 70, 70, 70, 85, 85, 87, 87, 92, 92, 98, 98, 99, 99, 102, 102, 108, 108, 117, 117, 348, 348, 352, 352, 354, 354, 358, 358, 513, 513, 514, 514, 518, 518, 518, 518, 523, 523, 525, 525, 765, 765, 766, 766, 1023, 1023, 1029, 1029, 1051, 1051, 1072, 1072, 1099, 1099, 1124, 1124]}}, "density_of_states": {"bin_width_cm-1": 100, "percent_of_modes": [40, 10, 0, 11, 0, 17, 0, 6, 0, 0, 14, 3]}, "mean_frequency_cm-1": 382, "mean_frequency_by_element_cm-1": {"Cs": 59, "B": 904, "F": 332}, "debye_temperature_of_the_mean_frequency_K": 733, "widest_gap_cm-1": 252, "branch_groups": [{"branches": 36, "range_cm-1": [0, 142], "kinetic_energy_percent": {"F": 63, "Cs": 33}}, {"branches": 8, "range_cm-1": [348, 362], "kinetic_energy_percent": {"F": 100}}, {"branches": 12, "range_cm-1": [512, 526], "kinetic_energy_percent": {"F": 93}}, {"branches": 4, "range_cm-1": [765, 766], "kinetic_energy_percent": {"F": 100}}, {"branches": 12, "range_cm-1": [1018, 1154], "kinetic_energy_percent": {"B": 80, "F": 20}}], "zero_point_energy_meV_per_atom": 71.0, "vibrational_free_energy_meV_per_atom": {"50 K": 70, "100 K": 64, "200 K": 45, "298 K": 18, "600 K": -100, "1000 K": -310}, "vibrational_entropy_J_per_K_mol_atoms": {"50 K": 6.6, "100 K": 13.8, "200 K": 23.2, "298 K": 30.0, "600 K": 44.2, "1000 K": 56.0}, "isochoric_heat_capacity_J_per_K_mol_atoms": {"50 K": 8.7, "100 K": 11.9, "200 K": 15.6, "298 K": 18.2, "600 K": 22.2, "1000 K": 23.8}, "isochoric_specific_heat_at_298_K_J_per_g_K": 0.497, "mean_on_site_force_constant_N_per_m": {"Cs": 34, "B": 595, "F": 214}, "rms_displacement_along_one_axis_at_298_K_Å": null, "rms_displacement_along_one_axis_at_0_K_Å": null, "rms_displacement_by_axis_at_298_K_Å": null}, "structure": {"cell": {"a": 9.73, "b": 5.702, "c": 7.653}, "sites": [["Cs", "4c", 0.1967, 0.25, 0.1559], ["B", "4c", 0.0406, 0.25, 0.7047], ["F", "4c", 0.1237, 0.25, 0.556], ["F", "4c", 0.4013, 0.25, 0.8405], ["F", "8d", 0.0693, 0.0494, 0.806]], "relaxed_in": "r²SCAN", "starting_structure": "a measured one from the Crystallography Open Database"}, "ground_state": {"method": "r²SCAN", "program": "dft", "energy_above_hull_meV_per_atom": 0, "magnetic_order": "none"}, "notes_on_the_results": {"notes": ["The zone's boundary is listed only where a wave doubles the cell. The softest mode there has 53% of its kinetic energy on Cs and 43% on F, and moves the atoms mostly along c. F moves furthest.", "A mode at Γ or on the zone's boundary is too soft, beside the calculation's noise, to be sure of its frequency or that it's real, so the displacements are unsettled and may be far off, and the sums at 50 to 200 K are less sure than the rest.", "The remaining notes are on the crystal's structure and ground state.", "Learned potentials relaxed some other structures of this formula and put them higher, and DFT didn't calculate them, so one may still be lower."]}, "run_times": {"this_property": ["r²SCAN single point (24 atoms, 32 k-points): 25 s on 4 vCPUs (AMD EPYC).", "r²SCAN single point, 93 runs: from 8 s (24 atoms, 32 k-points) to 28 s (48 atoms, 16 k-points) on 16 vCPUs (AMD EPYC), summing to 27 min.", "r²SCAN DFPT permittivity and Born charges with their ground state (24 atoms, 24 k-points, further k-points of its own for the field's response): 13 s on 16 vCPUs (AMD EPYC).", "phonopy, phonon spectrum and thermal properties from given force constants (24 atoms): 4 s on 4 vCPUs (AMD EPYC).", "phonopy, phonon density of states from given force constants (24 atoms): 2 s on 4 vCPUs (AMD EPYC).", "phonopy, phonon dispersion from given force constants (24 atoms): 2 s on 4 vCPUs (AMD EPYC).", "Together these used 7.3 vCPU-hours."]}}